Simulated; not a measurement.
{"series": "the step H in the O vacancy + H on a nearby anion → the vacancy + H₂, in a cell of charge +2, at the O vacancy of β-Ga₂O₃ in a stack of amorphous Al₂O₃ on β-Ga₂O₃(-201), by its depth at interface 1, β-Ga₂O₃(-201) under amorphous Al₂O₃", "what_changes": "its depth, and with it the local bonds and strain, which differ from site to site", "about": "These values are gathered from the members' own records, and the series may have further members that aren't given here. A pair of members is compared in the methods that have both. The methods disagree on it if two put it in opposite orders, each by more than any stated margin, and it's otherwise too close to tell if one is within that margin. Signs are counted likewise. A percentage is null where the mean size is within the margin. Agreement between methods doesn't show that they're right.", "quantities": [{"quantity": "the barrier from the start, in eV", "methods_and_checks": ["Plane-wave PAW DFT, with waves that fade out about a cutoff of 510 eV and end at 561, the one k-point (¼, ¼, ¼) and 0.01 eV of Gaussian smearing. A learned potential proposed each route, and r²SCAN and HSE06 each relaxed its ends and its elastic band, unless a member's note says otherwise. The other hybrids are single points on HSE06's path, and the other functionals on r²SCAN's. Each member has its own lowest route, so the partner atoms can differ, as well as what the series changes. A route has a start and an end. Each is this route's own local minimum, with the reactants or the products side by side, and their lowest form can lie well under it. Against 10 measured activation energies of H₂'s reaction with dangling bonds and of the H's loss, with zero-point terms, HSE06 was 0.35 eV off on average (16% of their size). That missed our marks, but beat predicting no change between like cases. The others' mean misses were: HISS 0.36 eV (17%), r²SCAN 0.39 eV (18%). At the Si and Ge of a channel, its barriers counted from H₂ in the gas were on average 0.33 eV too low (21%), and its energies to free an H atom 0.48 eV too high (18%). Some of the measured barriers count from H₂ dissolved in the oxide, which could move that first error by 0.1 eV (6%) either way. Those are all in Si, SiGe, SiC or SiO₂, and no other material's, passivant's or step's energy was checked. On amorphous Al₂O₃ on β-Ga₂O₃(-201): The Al₂O₃ has partly ordered, following the crystal, with its O in five planes, so it is no true glass, though its band edges are taken as the glass's."], "members": [{"member": "at a depth of 1.1 Å (O145, which was bonded to three Ga)", "note": "In r²SCAN another route's start, with the reactants placed otherwise, lies 0.15 eV under this one's, so the barrier from there is that much higher.", "HSE06": 0.49, "HISS": 0.53, "r²SCAN": 0.4}, {"member": "at a depth of 3.3 Å (O103, which was bonded to three Ga)", "HSE06": 1.68, "HISS": 1.73, "r²SCAN": 1.62}, {"member": "at a depth of 6.0 Å (O65, which was bonded to four Ga)", "HSE06": 1.16, "HISS": 1.27, "r²SCAN": 1.14}], "agreement": {"margin": 0.05, "all methods": {"on_each_member's_sign": {"agree": 3, "disagree": 0}, "on_each_pair's_order": {"agree": 3, "disagree": 0}}, "HISS against HSE06": {"on_each_member's_sign": {"agree": 3, "disagree": 0}, "on_each_pair's_order": {"agree": 3, "disagree": 0}, "mean_difference": 0.0667, "mean_absolute_difference_as_percent_of_the_mean_size": 6.0, "mean_absolute_difference_in_changes_between_members_as_percent_of_their_mean_size": 5.9}, "r²SCAN against HSE06": {"on_each_member's_sign": {"agree": 3, "disagree": 0}, "on_each_pair's_order": {"agree": 3, "disagree": 0}, "mean_difference": -0.0567, "mean_absolute_difference_as_percent_of_the_mean_size": 5.1, "mean_absolute_difference_in_changes_between_members_as_percent_of_their_mean_size": 5.9}}}, {"quantity": "the reverse barrier, in eV", "methods_and_checks": ["Plane-wave PAW DFT, with waves that fade out about a cutoff of 510 eV and end at 561, the one k-point (¼, ¼, ¼) and 0.01 eV of Gaussian smearing. A learned potential proposed each route, and r²SCAN and HSE06 each relaxed its ends and its elastic band, unless a member's note says otherwise. The other hybrids are single points on HSE06's path, and the other functionals on r²SCAN's. Each member has its own lowest route, so the partner atoms can differ, as well as what the series changes. A route has a start and an end. Each is this route's own local minimum, with the reactants or the products side by side, and their lowest form can lie well under it. Against 10 measured activation energies of H₂'s reaction with dangling bonds and of the H's loss, with zero-point terms, HSE06 was 0.35 eV off on average (16% of their size). That missed our marks, but beat predicting no change between like cases. The others' mean misses were: HISS 0.36 eV (17%), r²SCAN 0.39 eV (18%). At the Si and Ge of a channel, its barriers counted from H₂ in the gas were on average 0.33 eV too low (21%), and its energies to free an H atom 0.48 eV too high (18%). Some of the measured barriers count from H₂ dissolved in the oxide, which could move that first error by 0.1 eV (6%) either way. Those are all in Si, SiGe, SiC or SiO₂, and no other material's, passivant's or step's energy was checked. On amorphous Al₂O₃ on β-Ga₂O₃(-201): The Al₂O₃ has partly ordered, following the crystal, with its O in five planes, so it is no true glass, though its band edges are taken as the glass's."], "members": [{"member": "at a depth of 1.1 Å (O145, which was bonded to three Ga)", "note": "In r²SCAN another route's start, with the reactants placed otherwise, lies 0.15 eV under this one's, so the barrier from there is that much higher.", "HSE06": 0.22, "HISS": 0.28, "r²SCAN": 0.22}, {"member": "at a depth of 3.3 Å (O103, which was bonded to three Ga)", "HSE06": 0.98, "HISS": 0.99, "r²SCAN": 0.98}, {"member": "at a depth of 6.0 Å (O65, which was bonded to four Ga)", "HSE06": 0.56, "HISS": 0.64, "r²SCAN": 0.56}], "agreement": {"margin": 0.05, "all methods": {"on_each_member's_sign": {"agree": 3, "disagree": 0}, "on_each_pair's_order": {"agree": 3, "disagree": 0}}, "HISS against HSE06": {"on_each_member's_sign": {"agree": 3, "disagree": 0}, "on_each_pair's_order": {"agree": 3, "disagree": 0}, "mean_difference": 0.05, "mean_absolute_difference_as_percent_of_the_mean_size": 8.5, "mean_absolute_difference_in_changes_between_members_as_percent_of_their_mean_size": 9.2}, "r²SCAN against HSE06": {"on_each_member's_sign": {"agree": 3, "disagree": 0}, "on_each_pair's_order": {"agree": 3, "disagree": 0}, "mean_difference": 0.0, "mean_absolute_difference_as_percent_of_the_mean_size": 0.0, "mean_absolute_difference_in_changes_between_members_as_percent_of_their_mean_size": 0.0}}}, {"quantity": "the reaction energy, in eV", "methods_and_checks": ["Plane-wave PAW DFT, with waves that fade out about a cutoff of 510 eV and end at 561, the one k-point (¼, ¼, ¼) and 0.01 eV of Gaussian smearing. A learned potential proposed each route, and r²SCAN and HSE06 each relaxed its ends and its elastic band, unless a member's note says otherwise. The other hybrids are single points on HSE06's path, and the other functionals on r²SCAN's. Each member has its own lowest route, so the partner atoms can differ, as well as what the series changes. A route has a start and an end. Each is this route's own local minimum, with the reactants or the products side by side, and their lowest form can lie well under it. Against 10 measured activation energies of H₂'s reaction with dangling bonds and of the H's loss, with zero-point terms, HSE06 was 0.35 eV off on average (16% of their size). That missed our marks, but beat predicting no change between like cases. The others' mean misses were: HISS 0.36 eV (17%), r²SCAN 0.39 eV (18%). At the Si and Ge of a channel, its barriers counted from H₂ in the gas were on average 0.33 eV too low (21%), and its energies to free an H atom 0.48 eV too high (18%). Some of the measured barriers count from H₂ dissolved in the oxide, which could move that first error by 0.1 eV (6%) either way. Those are all in Si, SiGe, SiC or SiO₂, and no other material's, passivant's or step's energy was checked. On amorphous Al₂O₃ on β-Ga₂O₃(-201): The Al₂O₃ has partly ordered, following the crystal, with its O in five planes, so it is no true glass, though its band edges are taken as the glass's."], "members": [{"member": "at a depth of 1.1 Å (O145, which was bonded to three Ga)", "note": "In r²SCAN another route's start, with the reactants placed otherwise, lies 0.15 eV under this one's, so the barrier from there is that much higher.", "HSE06": 0.27, "HISS": 0.25, "r²SCAN": 0.18}, {"member": "at a depth of 3.3 Å (O103, which was bonded to three Ga)", "HSE06": 0.71, "HISS": 0.74, "r²SCAN": 0.64}, {"member": "at a depth of 6.0 Å (O65, which was bonded to four Ga)", "HSE06": 0.6}]}]}